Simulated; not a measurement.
{"formula": "Ti4ZnSnN2", "space_group": "P-6m2", "property": "plasma frequency and Fermi velocity", "method": {"name": "r²SCAN", "program": "The DFT code and BoltzTraP2 26.3.1", "known_error": "In our tests on 28 metals, its plasma frequencies missed the measured ones by 13% in the median and were mostly too high, most of all in the magnets Fe and FeSn, at 1.7 and 2.6 times the measured."}, "notes": ["BoltzTraP2 interpolated the bands from 2560 irreducible k-points. The sums over the Fermi surface are at 300 K, without spin–orbit coupling. The plasma frequency is Drude's, unscreened. All electrons are taken to have one mean free path λ, which isn't calculated. Correlations that make electrons heavier are left out."], "values": {"plasma_frequency_eV": 3.25, "rms_fermi_velocity_1e5_m_per_s": 3.15, "resistivity_times_mean_free_path_1e-16_ohm_m2": 16.3, "lowest_plasma_frequency_eV": 1.95, "highest_plasma_frequency_eV": 3.74, "resistivity_times_mean_free_path_along_best_axis_1e-16_ohm_m2": 12.8, "resistivity_times_mean_free_path_along_worst_axis_1e-16_ohm_m2": 35.4}, "structure": {"cell": {"a": 3.059, "c": 13.476}, "sites": [["Ti", "2g", 0, 0, 0.3278], ["Ti", "2h", "1/3", "2/3", 0.1616], ["Zn", "1a", 0, 0, 0], ["Sn", "1d", "1/3", "2/3", 0.5], ["N", "2i", "2/3", "1/3", 0.2424]], "relaxed_in": "r²SCAN", "starting_structure": "a calculated one from the Open Quantum Materials Database"}, "ground_state": {"method": "r²SCAN", "program": "dft", "energy_above_hull_meV_per_atom": 39, "magnetic_order": "none"}, "notes_on_the_results": {"notes": ["The plasma frequency is 3.74 eV in the ab plane and 1.95 along c, with a root mean square of 3.25. On their own k-mesh, these sums have 0.56 states per eV and atom at the Fermi level.", "The resistivity times λ is 12.8 × 10⁻¹⁶ Ω m² in the ab plane and 35.4 along c, with a harmonic mean of 16.3."]}, "run_times": {"this_property": ["r²SCAN single point with band energies, 2 runs (8 atoms, 507 k-points): 18 s (bands at 81 k-points) and 25 s (bands at 144 k-points) on 4 vCPUs (AMD EPYC).", "r²SCAN single point with band energies, 8 runs (8 atoms, 507 k-points): from 12 s (bands at 364 k-points) to 23 s (bands at 1,280 k-points) on 16 vCPUs (AMD EPYC), summing to 2.1 min.", "BoltzTraP2, band interpolation and Boltzmann transport, 5 runs (8 atoms, 7 bands): from 3 s (81 irreducible k-points) to 57 s (2,560 irreducible k-points) on 4 vCPUs (AMD EPYC), summing to 77 s.", "Together these used 42 vCPU-minutes."]}}